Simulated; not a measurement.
{"formula": "Np(IO3)4", "space_group": "P4_2/n", "property": "effective masses", "method": {"name": "r²SCAN+rVV10 without spin–orbit coupling or phonons, as the bare bands' conductivity masses, averaged over each edge's carriers at 300 K", "program": "The DFT code and BoltzTraP2 26.3.1"}, "notes": ["A carrier's mass is the harmonic mean over directions.", "The distance to the next band is the least at one k-point, among the states within 0.1 eV of the edge.", "A density-of-states mass is that of one band with both spins which would hold as many carriers.", "The moments are held in their order, which a real crystal may have lost at 300 K. Another order, even of nearly the same energy, can halve or double a heavy mass.", "Values are capped at 50 mₑ. A heavier mass is only rough, and the interpolation's noise can make it far too light.", "In reality an actinide's 5f bands are much changed by spin–orbit coupling and by correlation, which are left out, so the figures for any edge that is made of them are only a rough guide.", "Coordinates of k are in the reciprocal axes of the conventional cell.", "The remaining notes are on the crystal's structure and ground state.", "A partly filled 5f shell has several states in r²SCAN, and a calculation can end in one that is up to 0.1 eV per atom above the lowest, with another gap and another ranking of the magnetic orders.", "The ground state's moments on neptunium are the spins alone, without the orbital moments that spin–orbit coupling brings. The real moments on neptunium, and their order, may be quite different, or they may vanish.", "r²SCAN puts the filled 5f levels of neptunium too high and the empty ones too low, so the real gap may be much wider than r²SCAN's, as it was by 1.5 to 2 eV in our tests of three dioxides.", "With spin–orbit coupling a gap in r²SCAN+rVV10 is usually too narrow, so it needn't be nearer the real one than the gap without.", "r²SCAN+rVV10 can choose the wrong magnetic order, or give one to a crystal that really has none."], "caution": "Some of these results are doubtful; see the notes after them.", "structure": {"origin_choice": 2, "cell": {"a": 9.771, "c": 5.297}, "sites": [["Np", "2a", 0.25, 0.25, 0.25], ["I", "8g", 0.0289, 0.7488, 0.22], ["O", "8g", 0.0565, 0.3352, 0.0436], ["O", "8g", 0.0922, 0.326, 0.5514], ["O", "8g", 0.1259, 0.8356, 0.7545]], "relaxed_in": "r²SCAN+rVV10", "starting_structure": "a measured one from the Crystallography Open Database"}, "values": {"electron_mass_mₑ": 33, "electron_masses_by_direction_mₑ": {"in the ab plane": "over 50", "along c": 13}, "electron_density_of_states_mass_mₑ": 12, "effective_density_of_conduction_states_at_300_K_per_cm3": 1.1e+21, "conduction_bottom_at": "A", "distance_to_the_next_conduction_band_of_its_spin_eV": 0.0, "distance_to_the_conduction_bottom_of_the_other_spin_eV": 0.89, "hole_mass_mₑ": 44, "hole_masses_by_direction_mₑ": {"in the ab plane": "over 50", "along c": 21}, "hole_density_of_states_mass_mₑ": 19, "effective_density_of_valence_states_at_300_K_per_cm3": 2e+21, "valence_top_at": "near k = (0.43, 0.16, 0.5)", "distance_to_the_next_valence_band_of_its_spin_eV": 0.0, "distance_to_the_valence_top_of_the_other_spin_eV": 1.26}, "ground_state": {"method": "r²SCAN+rVV10", "program": "dft", "energy_above_hull_meV_per_atom": 6, "magnetic_order": "ferromagnetic", "kind_of_order_is_decided_in_this_method": false}, "notes_on_the_results": {"notes": ["The conduction band comes within 0.02 eV of its bottom at a point near k = (0.43, 0.16, 0.5) too.", "Electrons, whose edge lies at A: 130 mₑ in the ab plane and 13.1 along c, with a harmonic mean of 32.9. Their band comes within 0.02 eV of that edge at a point near k = (0.43, 0.16, 0.5), where the gap counts as direct. Their density-of-states mass, that of one band with both spins which would hold as many carriers as all their valleys do, is 12.1 mₑ. At the edge's own wavevector, the next band of its spin lies 0.02 eV higher. Among the states within 0.1 eV of the edge, that vertical distance falls to zero. The other spin's edge lies about 0.89 eV higher.", "Holes, whose edge lies at a point near k = (0.43, 0.16, 0.5): 97 mₑ in the ab plane and 21.3 along c, with a harmonic mean of 44.4. Their density-of-states mass, that of one band with both spins which would hold as many carriers as all their valleys do, is 18.8 mₑ. At the edge's own wavevector, the next band of its spin lies 0.01 eV lower. Among the states within 0.1 eV of the edge, that vertical distance falls to zero. The other spin's edge lies about 1.26 eV lower.", "HSE06 puts the valence top at R, so the holes' masses may differ from these.", "The gap of these bands, 1.60 eV, is well under HSE06's, 3.71, so their edges may be other states than the real ones, or have other shapes.", "The remaining notes are on the crystal's structure and ground state.", "The magnetic order is undecided, since the lowest states are too close to rank with confidence.", "The ground state's band edges weren't searched for again with spin–orbit coupling, so its gap with that may be too wide."], "on_the_method": {"known_error": "We have no test on magnets or on bands as narrow as its electrons' and holes', whose masses depend strongly on the functional, and whose real carriers often hop as small polarons."}}, "run_times": {"this_property": ["r²SCAN+rVV10 single point with band energies, 5 runs (34 atoms, 72 k-points, spin-polarised): from 65 s (bands at 1 k-point) to 5.0 min (bands at 320 k-points) on 16 vCPUs (AMD EPYC), summing to 14 min.", "BoltzTraP2, band interpolation and Boltzmann transport (34 atoms, 12 bands, 82 irreducible k-points): 3 s on 4 vCPUs (AMD EPYC).", "Together these used 3.6 vCPU-hours."]}}